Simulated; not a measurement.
{"formula": "Rb4CaPu3O12", "space_group": "Im-3m", "property": "magnetic ordering temperature, exchange couplings and magnons", "method": {"name": "r²SCAN+U (U = 1 eV on Pu) fit to collinear orders' energies, with a classical Monte Carlo", "program": "The DFT code and UppASD 6.0.2", "known_error": "Our tests had too few crystals with such spins to give its error."}, "notes": ["The couplings are from the energies of collinear orders, with the relaxed crystal held. 11 runs were made, in cells of up to 40 atoms. The k-meshes have 18 to 27 points. The order's distortion, which is averaged out of the structure, is left out of these runs too. It lowers the calculated order, so the model can understate that order's stability and its ordering temperature.", "The Curie–Weiss temperature is much rougher than an ordering temperature, and can have the wrong sign where couplings compete.", "With the same couplings, quantum spins S would have mean-field and Curie–Weiss temperatures (S + 1)/S times as large as these classical ones.", "With a U the couplings and magnons may still be too strong. Classical spins order too low, which can hide that in the temperature.", "The remaining notes are on the crystal's structure and ground state.", "r²SCAN+U can choose the wrong magnetic order, or give one to a crystal that really has none."], "caution": "The crystal's structure or ground state is in some doubt; see the notes after the results.", "values": {"curie_temperature_K": null}, "structure": {"cell": {"a": 8.617}, "sites": [["Rb", "8c", 0.25, 0.25, 0.25], ["Ca", "2a", 0, 0, 0], ["Pu", "6b", 0, 0.5, 0.5], ["O", "12d", 0.25, 0, 0.5], ["O", "12e", 0.2767, 0, 0]], "relaxed_in": "r²SCAN+U (U = 1 eV on Pu)", "starting_structure": "a calculated one from the Alexandria database"}, "ground_state": {"method": "r²SCAN+U", "program": "dft", "energy_above_hull_meV_per_atom": 0, "magnetic_order": "ferromagnetic"}, "notes_on_the_results": {"notes": ["Because of the f moments of Pu, none of the figures below is given as a value.", "They are fitted to E = −Σ J e·e over pairs of unit vectors, so a positive J favours parallel spins. There are 5 couplings, out to 8.6 Å, which take in those of longer bonds. Of the couplings, 4 are too small to tell from none, and taken as none. The fit misses the energies by 0.16 meV per spin, where those energies span 18 meV per spin. The spins are Pu 2.0 μB, by the orders' net moments. Spin–orbit coupling is left out, and the functional describes the f moments of Pu badly, so what follows may be far from the truth.", "The chief couplings in meV, each with the first atom's number of such neighbours: Pu–Pu +4.45 (4 at 4.31 Å).", "All of one atom's couplings add up to: Pu +17.8 meV.", "In the model this order is stable against every small turn, so no spiral, canting or other order lies lower.", "In a classical Monte Carlo (UppASD) it orders at 44 K, against 69 K in mean field. The Curie–Weiss temperature is +69 K for these classical spins.", "Magnons, by UppASD's linear spin-wave theory without anisotropy: their band is 36 meV wide, and the stiffness D of ħω = Dq² is 55 meV Å². That is an exchange stiffness A of 0.41 pJ/m.", "The remaining notes are on the crystal's structure and ground state.", "The ground state's moments on plutonium are the spins alone, without the orbital moments that spin–orbit coupling brings. The real moments on plutonium, and their order, may be quite different, or they may vanish.", "An order of the f orbitals shifts atoms by up to 0.08 Å, which is averaged out in the structure that is given."]}, "run_times": {"this_property": ["r²SCAN+U single point, 4 runs (3×3×3 k-mesh, spin-polarised): from 75 s (20 atoms) to 97 s (40 atoms) on 4 vCPUs, summing to 5.8 min.", "r²SCAN+U single point, 7 runs (40 atoms, spin-polarised): from 57 s to 4.0 min (both of those: 18 k-points) on 16 vCPUs, summing to 14 min.", "UppASD, classical Heisenberg Monte Carlo temperature scan with the model's ground state and spin waves (3 spins and 6 couplings per cell, supercells of some thousands of spins): 15 s on 16 vCPUs (AMD EPYC).", "Together these used 4.3 vCPU-hours."]}}